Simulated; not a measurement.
{"title": "Electromigration barriers: the Si vacancy on TiSi(001)", "crystal": {"formula": "TiSi", "structure": "FeB type", "space group": "Pnma (62)", "r²SCAN conventional cell's edges in Å, and its angles": [6.506, 3.631, 4.99, 90.0, 90.0, 90.0]}, "face": "An ideal cut, bare and relaxed, with no search for a reconstruction or segregation. It has Si and Ti outermost. Of this plane's 2 ideal cuts it's the lowest in r²SCAN, at the exact composition. Those cuts are all between whole layers. A face with only part of its top layer wasn't among them, and can be lower.", "method": "Plane-wave PAW DFT, in a periodic slab of 96 atoms, 8.6 Å thick, with its lowest layers held, about 15 Å of vacuum and a dipole correction, at the perfect crystal's lattice at 0 K, with no spin–orbit coupling or zero-point energy. The learned potential PET-MAD proposed the starting structures, and gives none of the values. Structures and vibrations are r²SCAN's, without spin, with 0.25 eV of Gaussian smearing and k-points about 0.25 Å⁻¹ apart. Energies are single points on an interpolated mesh that is twice as fine, extrapolated from 0.15 eV of smearing to none, each with a search for lower electronic and magnetic states at 0.25 Å⁻¹. PBEsol and RPBE take those structures, scaled to their own volumes of the crystal. The smooth cutoff's middle is 360 eV in r²SCAN and 360 eV in the others. The vibrations of form 2, the saddle of hop 5, the saddle of hop 6 and the saddle of hop 7 were run separately, in 19 minutes on an H100, and aren't among its listed runs.", "lab_check": "This method missed its lab check. The main method differed from 11 measured barriers of a metal's own adatom, on faces of Al, Cu, Ir, Rh and W, by 22% on average (9 too high), and gave no value for 1 more. Our limit for passing is 20%. Vacancies, formation energies and compounds' faces are unchecked.", "our_tests": "In r²SCAN, on pure metals, larger slabs moved 47 defects' easiest barriers on average by 5% of their mean size (0.29 eV at most, and 8 by over 10%), their formation energies by 10% (0.22 eV, and 22), and 39 activation energies by 4% (0.28 eV, and 7). Denser k-points moved barriers and activation energies by under 1% on average, and δD's prefactor by up to twofold. Compounds' faces weren't tested so. A search can miss a lower form or route. ", "about": "As this defect travels it carries 1 Si atom the other way. A migration barrier is the highest saddle of the lowest route found on which the defect advances without end, over the lowest form that has the same atoms, which needn't lie on that route. How much it carries depends on its number too, so the activation energy adds its formation energy, with atoms taken from or given to the bulk. That is an effective energy at 300 °C, with the chemical potentials that the bulk's single defects set at the exact composition. δD is its number per area in equilibrium, with its vibrations' entropy, times its diffusion coefficient and an atom's volume, on a terrace with no steps or thermal expansion. Neither δD nor the activation energy is given where it forms for under 0.15 eV in this slab, since a face with so cheap a defect wouldn't stay as it was cut. Rates are from classical harmonic transition-state theory, with the forms in equilibrium with each other, and are poor for barriers under about 0.15 eV. All methods use r²SCAN's vibrations of all the free atoms, in which any mode under 1.0 THz counts as that, but for a saddle's unstable one. Diffusion is that of a walk on the listed hops. A hop with no prefactor of its own takes that of r²SCAN's limiting one, and a form with no vibrations of its own takes the entropy of r²SCAN's lowest. The walk's count of parallel paths can be threefold off. The temperatures stand for a working chip, an accelerated test and the hottest step in making its wiring, at zero pressure. The current's force isn't calculated here. Lengths are in Å, volumes in Å³, charges in e and moments in μB. Bader charges are rough, and are left out where the program found their basins unstable.", "search": {"about": "The potential tried hops of near atoms of either element into an empty site, and of two in a chain where one alone fell back. The defect had to stay within about 5 Å across, with at most three further misplaced atoms or empty sites, and no deeper than 1.6 Å. That width left out its displaced neighbours. A second search, from another seed, went on from the first. It sought no saddle over 7 eV. r²SCAN screened the likely hops by single points, and refined the lowest routes by climbing-image elastic bands.", "on the potential": {"forms": 12, "elastic bands": 50}, "in r²SCAN": {"single points": 17, "relaxations": 7, "elastic bands": 11}}, "supercell": [[10.8941, -6.5063, 0.0], [10.8941, 6.5063, 0.0], [0.0, 0.0, 24.0]], "top layers of the clean face, in r²SCAN": {"Si": {"mean Bader charge": -1.19}, "Ti": {"mean Bader charge": 1.24}}, "forms, with energies over each method's lowest": [{"form": 1, "energy, eV": {"r²SCAN": 0.0, "PBEsol": 0.16, "RPBE": 0.0}, "in r²SCAN": {"parts": [{"part": "Si vacancy", "site's depth under the top": 0.9, "neighbours": {"Si": "2 at 2.40", "Ti": "2 at 2.66, 2 at 2.68, 1 at 2.78, 1 at 2.86"}, "neighbours in the perfect cell": {"Si": "2 at 2.47", "Ti": "2 at 2.58, 2 at 2.63, 2 at 2.83"}, "neighbours' mean Bader charges": {"Si": -1.52, "Ti": 1.23}}], "structure": {"elements, in order": "Si18Ti18Si29Ti30", "positions": [[13.6176, -2.967, 6.5819], [2.7235, 0.2862, 7.6323], [11.8019, -0.2862, 9.0767], [6.3549, 3.5393, 6.5819], [6.3549, 0.2862, 7.6323], [15.4333, -0.2862, 9.0767], [9.9863, 3.5393, 6.5819], [9.9863, 0.2862, 7.6323], [19.0647, -0.2862, 9.0767], [13.6176, 3.5393, 6.5819], [13.6176, 0.2862, 7.6323], [0.9078, -0.2862, 9.0767], [6.3549, -2.967, 6.5819], [17.249, 0.2862, 7.6323], [4.5392, -0.2862, 9.0767], [9.9863, -2.967, 6.5819], [20.8804, 0.2862, 7.6323], [8.1706, -0.2862, 9.0767], [11.8019, -1.1445, 6.5], [11.8019, -4.3977, 7.7143], [13.6176, -2.1087, 8.9948], [15.4333, -1.1445, 6.5], [4.5392, 2.1086, 7.7143], [17.249, -2.1087, 8.9948], [19.0647, -1.1445, 6.5], [8.1706, 2.1086, 7.7143], [9.9863, 4.3976, 8.9948], [11.8019, 5.3618, 6.5], [11.8019, 2.1086, 7.7143], [13.6176, 4.3976, 8.9948], [4.5392, -1.1445, 6.5], [15.4333, 2.1086, 7.7143], [6.3549, -2.1087, 8.9948], [8.1706, -1.1445, 6.5], [8.1706, -4.3977, 7.7143], [9.9863, -2.1087, 8.9948], [11.8018, -3.5425, 10.113], [13.6207, -2.9712, 11.5401], [2.7199, 0.2802, 12.6349], [11.8014, -3.3389, 15.1534], [15.4349, -3.5404, 10.1089], [6.3598, 3.5276, 11.5449], [6.3455, 0.2833, 12.6315], [15.4263, -0.2549, 14.2102], [15.4342, -3.4343, 15.137], [8.176, 2.9615, 10.1111], [9.9924, 3.5206, 11.5535], [10.0144, 0.234, 12.7061], [19.0658, -0.2581, 14.2225], [8.1285, 3.1239, 15.1644], [11.8019, 2.9502, 10.1126], [13.6113, 3.5206, 11.5536], [13.5893, 0.2338, 12.7062], [0.9078, -0.2523, 14.2148], [11.802, 3.0185, 15.1358], [15.4278, 2.9615, 10.1111], [6.3497, -2.9787, 11.545], [17.2582, 0.283, 12.6316], [4.5377, -0.2574, 14.2222], [15.475, 3.1231, 15.1638], [8.1688, -3.5405, 10.109], [9.983, -2.971, 11.5401], [20.8836, 0.28, 12.635], [8.1773, -0.2543, 14.2099], [8.1689, -3.4347, 15.1375], [2.7249, 1.149, 10.185], [11.8018, -1.1563, 11.5025], [11.8017, -4.3877, 12.6862], [13.6523, -2.1556, 13.9219], [2.7134, 1.4055, 15.0174], [6.3565, 1.1483, 10.1833], [15.438, -1.1479, 11.5264], [4.5362, 2.0952, 12.6714], [17.2323, -2.1175, 13.9227], [6.354, 1.3885, 15.0177], [9.9811, 1.1308, 10.2086], [19.0705, -1.1557, 11.5312], [8.1778, 2.0886, 12.6839], [9.9875, 4.3704, 13.9313], [9.9008, 1.457, 14.9955], [13.6227, 1.1308, 10.2086], [11.8018, 5.3539, 11.5245], [11.8018, 2.0598, 12.7032], [13.6163, 4.3705, 13.9314], [13.7026, 1.4562, 14.9959], [17.2473, 1.1483, 10.1834], [4.5332, -1.1556, 11.5312], [15.4257, 2.0882, 12.6839], [6.3711, -2.1176, 13.9232], [17.2496, 1.3878, 15.0176], [9.9848, -5.3573, 10.1851], [8.1656, -1.1478, 11.5265], [8.1733, -4.4111, 12.6715], [9.9504, -2.1558, 13.9221], [9.9956, -5.1013, 15.0175]]}}}, {"form": 2, "energy, eV": {"r²SCAN": 0.03, "PBEsol": 0.0, "RPBE": 0.05}, "in r²SCAN": {"parts": [{"part": "Si vacancy", "site's depth under the top": 0.0}], "its vibrations' entropy over form 1's, in k": 0.3, "its share of these defects at 300 °C": 0.44}}, {"form": 3, "energy, eV": {"r²SCAN": 0.33, "PBEsol": 0.42, "RPBE": 0.38}, "in r²SCAN": {"parts": [{"part": "Ti vacancy", "site's depth under the top": 0.1}, {"part": "Ti on Si's site", "site's depth under the top": 0.9, "moment": 1.02}], "the parts' distances from each other, from an antisite's lattice site": [2.58]}}, {"form": 4, "energy, eV": {"r²SCAN": 0.76, "PBEsol": 0.91, "RPBE": 0.71}, "in r²SCAN": {"parts": [{"part": "Si vacancy", "site's depth under the top": 0.9}, {"part": "Si on Ti's site", "site's depth under the top": 0.1}, {"part": "Ti on Si's site", "site's depth under the top": 0.9, "moment": -0.12}], "the parts' distances from each other, from an antisite's lattice site": [2.58, 3.63, 2.58]}}, {"form": 5, "energy, eV": {"r²SCAN": 1.45, "PBEsol": 1.71, "RPBE": 1.41}, "in r²SCAN": {"parts": [{"part": "Si vacancy", "site's depth under the top": 0.0}, {"part": "Si vacancy", "site's depth under the top": 0.9}, {"part": "Si adatom", "height over the top": 0.8, "straight beneath": "Ti, 4.5 down", "neighbours": {"Si": "1 at 2.26, 1 at 2.52", "Ti": "1 at 2.81, 3 at 2.90"}}], "the parts' distances from each other": [5.01, 4.01, 4.07]}}, {"form": 6, "energy, eV": {"r²SCAN": 1.94, "PBEsol": 2.13, "RPBE": 1.94}, "in r²SCAN": {"parts": [{"part": "Ti vacancy", "site's depth under the top": 1.2}, {"part": "Si on Ti's site", "site's depth under the top": 0.1}, {"part": "Ti on Si's site", "site's depth under the top": 0.9, "moment": 0.94}, {"part": "Ti on Si's site", "site's depth under the top": 0.9, "moment": 0.94}], "the parts' distances from each other, from an antisite's lattice site": [3.68, 2.63, 2.63, 2.58, 2.58, 3.63]}}, {"form": 7, "energy, eV": {"r²SCAN": 2.07, "PBEsol": 2.38, "RPBE": 1.84}, "in r²SCAN": {"parts": [{"part": "Si vacancy", "site's depth under the top": 0.9}, {"part": "Si vacancy", "site's depth under the top": 0.9}, {"part": "Si adatom", "height over the top": 1.29, "straight beneath": "Si, 4.9 down", "neighbours": {"Si": "2 at 2.36", "Ti": "1 at 2.61, 1 at 2.76"}}], "the parts' distances from each other": [3.63, 3.71, 3.71]}}], "hops, with energies likewise": [{"hop": 1, "from form": 1, "to form": 3, "moves": ["Ti goes 2.41 Å, from Ti's site to Si's site"], "saddle, eV": {"r²SCAN": 0.82, "PBEsol": 0.99, "RPBE": 0.85}}, {"hop": 2, "from form": 4, "to form": 3, "moves": ["Si goes 2.32 Å, from Ti's site to Si's site", "Si swings aside and back"], "saddle, eV": {"r²SCAN": 1.09, "PBEsol": 1.11, "RPBE": 1.0}}, {"hop": 3, "from form": 1, "to form": 2, "moves": ["Si goes 3.16 Å, from Si's site to Si's site"], "saddle, eV": {"r²SCAN": 1.9, "PBEsol": 2.0, "RPBE": 1.79}}, {"hop": 4, "from form": 4, "to form": 6, "moves": ["Ti goes 2.59 Å, from Ti's site to Si's site"], "saddle, eV": {"r²SCAN": 2.13, "PBEsol": 2.29, "RPBE": 2.06}, "r²SCAN Vineyard prefactor from form 1, THz": 240.0}, {"hop": 5, "from form": 1, "to form": 7, "moves": ["Si goes 3.72 Å, from Si's site to off the sites"], "saddle, eV": {"r²SCAN": 2.42, "PBEsol": 2.71, "RPBE": 2.2}, "r²SCAN Vineyard prefactor from form 1, THz": 430.0}, {"hop": 6, "from form": 1, "to form": 5, "moves": ["Si goes 4.07 Å, from Si's site to off the sites"], "saddle, eV": {"r²SCAN": 2.46, "PBEsol": 2.68, "RPBE": 2.25}, "r²SCAN Vineyard prefactor from form 1, THz": 78.0}, {"hop": 7, "from form": 2, "to form": 1, "moves": ["Si goes 3.34 Å, from Si's site to Si's site"], "saddle, eV": {"r²SCAN": 2.7, "PBEsol": 2.8, "RPBE": 2.43}, "r²SCAN Vineyard prefactor from form 1, THz": 440.0}, {"hop": 8, "from form": 2, "to form": 5, "moves": ["Si goes 4.05 Å, from Si's site to off the sites"], "saddle, eV": {"r²SCAN": 2.69, "PBEsol": 2.71, "RPBE": 2.44}, "r²SCAN Vineyard prefactor from form 1, THz": 260.0}], "directions": {"along [010]": {"the hops in one period of r²SCAN's route, each in some orientation and sense": [4, 4, 2, 1, 1, 2], "limiting hop": {"r²SCAN": 4, "PBEsol": 4, "RPBE": 4}, "migration barrier, eV": {"r²SCAN": 2.13, "PBEsol": 2.29, "RPBE": 2.06, "spread": "0.23 eV, or 11% of their mean size"}, "activation energy, with its formation, eV": {"r²SCAN": 3.61, "PBEsol": 3.75, "RPBE": 3.4, "spread": "0.34 eV, or 10% of their mean size"}, "rates": {"r²SCAN unstable mode, i THz": 2.5, "r²SCAN Vineyard prefactor from form 1, in the fixed cell, THz": 240.0, "prefactor in a method with another limiting hop or lowest form, from r²SCAN's vibrations of those, as used, THz": {"PBEsol": 180.0}, "log10 of the passages over one such saddle each way, per second, over the number of defects in the lowest form": {"100 °C": {"r²SCAN": -14.4, "PBEsol": -16.7, "RPBE": -13.4, "spread": 3.3}, "300 °C": {"r²SCAN": -4.3, "PBEsol": -5.9, "RPBE": -3.7, "spread": 2.2}, "400 °C": {"r²SCAN": -1.6, "PBEsol": -2.9, "RPBE": -1.0, "spread": 1.9}}}, "log10 of the defect's own diffusion coefficient at 300 °C, in cm²/s": {"r²SCAN": -19.8, "PBEsol": -21.1, "RPBE": -19.0}, "log10 of δD, in cm³/s": {"100 °C": {"r²SCAN": -57.1, "PBEsol": -59.0, "RPBE": -54.4, "spread": 4.6}, "300 °C": {"r²SCAN": -40.1, "PBEsol": -41.4, "RPBE": -38.3, "spread": 3.1}, "400 °C": {"r²SCAN": -35.4, "PBEsol": -36.5, "RPBE": -33.8, "spread": 2.7}}, "limiting saddle, in r²SCAN": {"moving atoms": [{"element": "Ti", "off the straight line": 0.15, "neighbours": {"Si": "1 at 2.51, 1 at 2.62, 1 at 2.64, 1 at 2.74", "Ti": "1 at 2.76, 1 at 2.97, 1 at 3.03, 1 at 3.18"}, "Bader charge": 1.0, "moment": 0.83}], "structure": {"elements, in order": "Si18Ti18Si29Ti30", "positions": [[13.6176, -2.967, 6.5819], [2.7235, 0.2862, 7.6323], [11.8019, -0.2862, 9.0767], [6.3549, 3.5393, 6.5819], [6.3549, 0.2862, 7.6323], [15.4333, -0.2862, 9.0767], [9.9863, 3.5393, 6.5819], [9.9863, 0.2862, 7.6323], [19.0647, -0.2862, 9.0767], [13.6176, 3.5393, 6.5819], [13.6176, 0.2862, 7.6323], [0.9078, -0.2862, 9.0767], [6.3549, -2.967, 6.5819], [17.249, 0.2862, 7.6323], [4.5392, -0.2862, 9.0767], [9.9863, -2.967, 6.5819], [20.8804, 0.2862, 7.6323], [8.1706, -0.2862, 9.0767], [11.8019, -1.1445, 6.5], [11.8019, -4.3977, 7.7143], [13.6176, -2.1087, 8.9948], [15.4333, -1.1445, 6.5], [4.5392, 2.1086, 7.7143], [17.249, -2.1087, 8.9948], [19.0647, -1.1445, 6.5], [8.1706, 2.1086, 7.7143], [9.9863, 4.3976, 8.9948], [11.8019, 5.3618, 6.5], [11.8019, 2.1086, 7.7143], [13.6176, 4.3976, 8.9948], [4.5392, -1.1445, 6.5], [15.4333, 2.1086, 7.7143], [6.3549, -2.1087, 8.9948], [8.1706, -1.1445, 6.5], [8.1706, -4.3977, 7.7143], [9.9863, -2.1087, 8.9948], [11.7785, -3.5341, 10.1215], [13.6313, -2.989, 11.5454], [2.6949, 0.2472, 12.6464], [11.6371, -2.986, 14.9135], [15.4341, -3.5565, 10.1087], [6.3487, 3.5155, 11.5466], [6.4156, 0.1979, 12.789], [15.5603, -0.2965, 14.1932], [15.4797, -3.4578, 15.1635], [8.163, 2.9486, 10.109], [9.9777, 3.5133, 11.5487], [9.9898, 0.1976, 12.5685], [19.1122, -0.251, 14.2323], [8.1075, 2.9897, 15.2591], [11.8103, 2.9551, 10.1151], [13.6203, 3.5178, 11.582], [13.5821, 0.2253, 12.7889], [0.8608, -0.2457, 14.2325], [11.8368, 2.6075, 15.1737], [15.4264, 2.9549, 10.1194], [6.3465, -2.9807, 11.5432], [17.2942, 0.2729, 12.6231], [4.436, -0.2423, 14.2267], [15.4179, 3.0545, 15.2076], [8.1979, -3.5314, 10.1267], [9.9902, -2.9084, 11.6544], [20.8729, 0.2594, 12.6455], [9.8121, 1.5738, 14.6144], [8.1542, -3.1986, 15.0824], [2.711, 1.1423, 10.1967], [11.8661, -1.1462, 11.492], [11.7993, -4.4421, 12.6555], [13.7583, -2.1371, 13.9228], [2.5962, 1.5679, 14.9605], [6.3494, 1.104, 10.2417], [15.4429, -1.1486, 11.5287], [4.542, 2.0538, 12.6745], [17.3134, -2.1619, 13.9172], [6.2913, 1.2905, 15.103], [9.9896, 1.1465, 10.1719], [19.077, -1.1745, 11.5314], [8.1386, 2.0769, 12.6568], [9.998, 4.2521, 13.9803], [11.6145, -0.2046, 14.5515], [13.6204, 1.107, 10.2438], [11.787, 5.3314, 11.538], [11.7908, 2.0649, 12.6299], [13.5289, 4.305, 14.0018], [13.8516, 1.2344, 15.1388], [17.2603, 1.1538, 10.1861], [4.5316, -1.1422, 11.5356], [15.4477, 2.0678, 12.6923], [6.1893, -2.1546, 13.9356], [17.3151, 1.4434, 15.0069], [9.989, -5.3585, 10.1847], [8.1232, -1.1419, 11.4633], [8.1831, -4.394, 12.6924], [8.4769, -0.6728, 14.3711], [9.9757, -4.9206, 14.9544]]}}}, "across [010]": {"the hops in one period of r²SCAN's route, each in some orientation and sense": [8, 6, 3], "limiting hop": {"r²SCAN": 8, "PBEsol": 8, "RPBE": 7}, "migration barrier, eV": {"r²SCAN": 2.69, "PBEsol": 2.71, "RPBE": 2.43, "spread": "0.28 eV, or 11% of their mean size"}, "activation energy, with its formation, eV": {"r²SCAN": 4.17, "PBEsol": 4.17, "RPBE": 3.78, "spread": "0.39 eV, or 10% of their mean size"}, "rates": {"r²SCAN unstable mode, i THz": 3.3, "r²SCAN Vineyard prefactor from form 1, in the fixed cell, THz": 260.0, "prefactor in a method with another limiting hop or lowest form, from r²SCAN's vibrations of those, as used, THz": {"PBEsol": 200.0, "RPBE": 440.0}, "log10 of the passages over one such saddle each way, per second, over the number of defects in the lowest form": {"100 °C": {"r²SCAN": -21.9, "PBEsol": -22.3, "RPBE": -18.2, "spread": 4.1}, "300 °C": {"r²SCAN": -9.2, "PBEsol": -9.5, "RPBE": -6.7, "spread": 2.8}, "400 °C": {"r²SCAN": -5.7, "PBEsol": -6.0, "RPBE": -3.6, "spread": 2.4}}}, "log10 of the defect's own diffusion coefficient at 300 °C, in cm²/s": {"r²SCAN": -23.3, "PBEsol": -23.9, "RPBE": -21.0}, "log10 of δD, in cm³/s": {"100 °C": {"r²SCAN": -63.3, "PBEsol": -63.8, "RPBE": -58.1, "spread": 5.7}, "300 °C": {"r²SCAN": -43.7, "PBEsol": -44.2, "RPBE": -40.3, "spread": 3.9}, "400 °C": {"r²SCAN": -38.2, "PBEsol": -38.7, "RPBE": -35.3, "spread": 3.4}}, "limiting saddle, in r²SCAN": {"moving atoms": [{"element": "Si", "off the straight line": 0.93, "neighbours": {"Ti": "1 at 2.44, 1 at 2.48", "Si": "1 at 2.71, 1 at 3.02"}, "Bader charge": -0.56}], "structure": {"elements, in order": "Si18Ti18Si29Ti30", "positions": [[13.6176, -2.967, 6.5819], [2.7235, 0.2862, 7.6323], [11.8019, -0.2862, 9.0767], [6.3549, 3.5393, 6.5819], [6.3549, 0.2862, 7.6323], [15.4333, -0.2862, 9.0767], [9.9863, 3.5393, 6.5819], [9.9863, 0.2862, 7.6323], [19.0647, -0.2862, 9.0767], [13.6176, 3.5393, 6.5819], [13.6176, 0.2862, 7.6323], [0.9078, -0.2862, 9.0767], [6.3549, -2.967, 6.5819], [17.249, 0.2862, 7.6323], [4.5392, -0.2862, 9.0767], [9.9863, -2.967, 6.5819], [20.8804, 0.2862, 7.6323], [8.1706, -0.2862, 9.0767], [11.8019, -1.1445, 6.5], [11.8019, -4.3977, 7.7143], [13.6176, -2.1087, 8.9948], [15.4333, -1.1445, 6.5], [4.5392, 2.1086, 7.7143], [17.249, -2.1087, 8.9948], [19.0647, -1.1445, 6.5], [8.1706, 2.1086, 7.7143], [9.9863, 4.3976, 8.9948], [11.8019, 5.3618, 6.5], [11.8019, 2.1086, 7.7143], [13.6176, 4.3976, 8.9948], [4.5392, -1.1445, 6.5], [15.4333, 2.1086, 7.7143], [6.3549, -2.1087, 8.9948], [8.1706, -1.1445, 6.5], [8.1706, -4.3977, 7.7143], [9.9863, -2.1087, 8.9948], [11.7986, -3.5469, 10.1144], [13.6119, -2.9823, 11.5372], [2.738, 0.2859, 12.6211], [11.8, -0.3013, 14.219], [15.432, -3.5397, 10.1095], [6.3514, 3.5354, 11.5399], [6.3551, 0.2975, 12.6375], [15.4381, -0.2705, 14.2247], [15.4062, -3.3934, 15.1961], [8.1707, 2.9629, 10.1139], [9.9914, 3.5285, 11.5369], [9.9771, 0.2798, 12.6339], [20.699, -0.8765, 15.9808], [8.2082, 3.1923, 15.1929], [11.8071, 2.9631, 10.1127], [13.623, 3.5301, 11.5506], [13.6205, 0.2688, 12.6427], [0.9172, -0.2575, 14.2648], [11.7997, 3.1225, 15.1777], [15.4343, 2.9623, 10.111], [6.3569, -2.9805, 11.5477], [17.2844, 0.2406, 12.7114], [4.5483, -0.2419, 14.2269], [15.4163, 3.1043, 15.1544], [8.1699, -3.5521, 10.1132], [9.986, -2.9919, 11.5502], [20.8496, 0.2668, 12.6669], [8.1764, -0.2501, 14.2083], [8.1687, -3.4515, 15.1626], [2.7272, 1.1487, 10.1812], [11.7957, -1.155, 11.5266], [11.8123, -4.3893, 12.725], [13.6304, -2.1492, 13.8989], [2.734, 1.4101, 14.9438], [6.3544, 1.1538, 10.1827], [15.4297, -1.1508, 11.5363], [4.5345, 2.114, 12.6973], [17.2223, -2.1489, 13.9243], [6.3869, 1.4569, 15.0178], [9.9887, 1.1466, 10.1857], [19.0547, -1.1523, 11.4923], [8.1606, 2.1272, 12.7043], [10.0252, 4.3782, 13.8927], [9.9894, 1.3942, 15.029], [13.6191, 1.1444, 10.1912], [11.8063, 5.3666, 11.5269], [11.8111, 2.0862, 12.7067], [13.6215, 4.4062, 13.9227], [13.6048, 1.4147, 15.023], [17.2425, 1.1365, 10.2058], [4.5517, -1.1529, 11.5298], [15.4464, 2.0839, 12.6816], [6.3467, -2.1247, 13.9276], [17.2059, 1.4277, 15.0172], [9.989, -5.3671, 10.1933], [8.1693, -1.1517, 11.5307], [8.1642, -4.4133, 12.7015], [9.9655, -2.1455, 13.9073], [9.9814, -5.1149, 14.9822]]}}}}, "for reference, copper's vacancy on (111), calculated alike": {"migration barrier, eV": {"r²SCAN": 0.74, "PBEsol": 0.75, "RPBE": 0.63}, "activation energy, with its formation, eV": {"r²SCAN": 1.61, "PBEsol": 1.68}}, "doubts": ["Some of these results are doubtful; see the notes after them."], "notes_on_the_results": {"doubts": ["Some of its structures, but not all, have moments on the slab's held underside, and their magnetism lowers them by up to 0.22 eV in r²SCAN. So that much of its energies' differences may not be the defect's own.", "The search found other magnetic states, lower by up to 0.22 eV in r²SCAN and 0.04 eV in RPBE. Their energies are used, but their structures weren't relaxed again. r²SCAN tends to overstate metals' magnetism.", "In r²SCAN the Si adatom on (001) forms for under 0.15 eV, so in equilibrium this face wouldn't stay as it was cut."]}, "run_times": ["r²SCAN relaxation of the crystal, and its stresses in each functional, in the DFT code (8 atoms): 76 s on 16 vCPUs (AMD EPYC).", "r²SCAN relaxation of the clean face in the DFT code (16 atoms): 11 s on 16 vCPUs (AMD EPYC).", "r²SCAN relaxation, 6 runs (95 to 96 atoms): 8 to 22 s each on one H100.", "r²SCAN single point, with a search for lower electronic states, in the DFT code, 16 runs (95 to 96 atoms): 30 to 77 s each on one H100.", "PBEsol single point, with a search for lower electronic states, in the DFT code, 16 runs (95 to 96 atoms): 17 to 32 s each on one H100.", "RPBE single point, with a search for lower electronic states, in the DFT code, 16 runs (95 to 96 atoms): 17 to 38 s each on one H100.", "r²SCAN vibrations in the DFT code (96 atoms): 51 s on one H100.", "search for forms and paths on a learned potential, 2 runs (95 atoms): 673 to 699 s each on 16 vCPUs (AMD EPYC).", "r²SCAN single points on proposed structures in the DFT code, 4 runs (95 atoms): 8 to 17 s each on one H100.", "r²SCAN climbing-image elastic band in the DFT code, 11 runs (95 atoms): 21 to 48 s each on one H100.", "r²SCAN relaxation, 2 runs (95 atoms): 377 to 394 s each on 16 vCPUs (Intel Xeon).", "r²SCAN vibrations, for some of the atoms, in the DFT code, 11 runs (95 atoms): 66 to 110 s each on one H100."]}